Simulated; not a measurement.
{"formula": "Mg2P2Se6", "space_group": "R-3", "property": "Bader charges", "method": {"name": "r²SCAN+rVV10, with Bader's analysis of the density", "program": "our DFT code", "known_error": "In our tests on over 100 crystals, our DFT code's and VASP's mean charges of an element differed by 0.01 e in the median, and by about 0.3 e at most, in perchlorates, where our DFT code's match a calculation with all the electrons."}, "notes": ["A Bader charge is not an oxidation state: in a salt it's usually smaller, and in an alloy it also counts how the atoms share the space.", "Our own script averages the atoms' charges, and gives any maximum of the density on a bond between two like atoms of a non-metal or metalloid to those atoms.", "The remaining notes are on the crystal's structure and ground state.", "The gap in r²SCAN+rVV10 is typically 20 to 30% too narrow, by our tests."], "structure": {"cell": {"a": 6.394, "c": 20.234}, "sites": [["Mg", "6c", 0, 0, 0.1677], ["P", "6c", 0, 0, 0.4451], ["Se", "18f", 0.0016, 0.3384, 0.2514]], "relaxed_in": "r²SCAN+rVV10", "starting_structure": "a measured one from the Crystallography Open Database"}, "values": {"mean_charges_e": {"Mg": 1.67, "P": 0.42, "Se": -0.7}, "mean_basin_volumes_Å3": {"Mg": 6.1, "P": 14.8, "Se": 32.8}}, "ground_state": {"method": "r²SCAN+rVV10", "program": "our DFT code", "energy_above_hull_meV_per_atom": 0, "magnetic_order": "none"}, "run_times": {"this_property": ["Our DFT code, r²SCAN+rVV10 single point with Bader charges (10 atoms, 196 k-points): 20 s on 4 vCPUs (AMD EPYC)."]}}